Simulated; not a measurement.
{"formula": "K2B12H12", "space_group": "Fm-3", "property": "Bader charges", "method": {"name": "r²SCAN, with Bader's analysis of the density", "program": "our DFT code", "known_error": "In our tests on over 100 crystals, our DFT code's and VASP's mean charges of an element differed by 0.01 e in the median, and by about 0.3 e at most, in perchlorates, where our DFT code's match a calculation with all the electrons."}, "notes": ["A Bader charge is not an oxidation state: in a salt it's usually smaller, and in an alloy it also counts how the atoms share the space.", "Our own script averages the atoms' charges, and gives any maximum of the density on a bond between two like atoms of a non-metal or metalloid to those atoms.", "The remaining notes are on the crystal's structure and ground state.", "The gap in r²SCAN is typically 20 to 30% too narrow, by our tests."], "structure": {"cell": {"a": 10.551}, "sites": [["K", "8c", 0.25, 0.25, 0.25], ["B", "48h", 0, 0.0837, 0.1363], ["H", "48h", 0, 0.1414, 0.2339]], "relaxed_in": "r²SCAN", "starting_structure": "a measured one from the Crystallography Open Database"}, "values": {"mean_charges_e": {"K": 0.89, "B": 0.5, "H": -0.65}, "mean_basin_volumes_Å3": {"K": 21.4, "B": 6.7, "H": 11.4}}, "ground_state": {"method": "r²SCAN", "program": "our DFT code", "energy_above_hull_meV_per_atom": 0, "magnetic_order": "none"}, "notes_on_the_results": {"notes": ["The basins leave out 11% of the cell, where the density is under 0.001 electrons per bohr³."]}, "run_times": {"this_property": ["Our DFT code, r²SCAN single point with Bader charges (26 atoms, 5×5×5 k-mesh): 16 s on 4 vCPUs (AMD EPYC)."]}}